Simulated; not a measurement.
{"formula": "NiPt3", "space_group": "Pmm2", "property": "electric field gradients and quadrupole couplings", "method": {"name": "r²SCAN", "program": "our DFT code", "known_error": "These runs use our DFT code's usual PAW data, as the ground state did."}, "notes": ["The gradients are for atoms at rest. Vzz is the tensor's principal value of largest size. A coupling is the size of eQVzz/h, for the isotope's tabulated quadrupole moment Q (Stone, IAEA, INDC(NDS)-0833, 2021). A site's number counts its element's sites in the structure's order.", "Spin–orbit coupling is left out, which can move the gradients at and beside Pt. In our tests it moved some heavy elements' by next to nothing, and Bi's in Bi₂Se₃ by over half.", "The gradients are those of the magnetic state, whose order, uneven filling of the orbitals or slight distortion can give a site a gradient or an asymmetry that the structure's symmetry forbids. Where it makes a site's atoms differ, the largest is given. An NQR line leaves out the hyperfine field of that order, which would split it.", "The remaining notes are on the crystal's structure and ground state.", "r²SCAN can give a metal moments that are too large, or that the real one lacks, and can choose the wrong order."], "caution": "Some of these results are doubtful; see the notes after them.", "structure": {"cell": {"a": 2.722, "b": 4.574, "c": 4.665}, "sites": [["Ni", "1a", 0, 0, 0], ["Pt", "1b", 0, 0.5, 0.3409], ["Pt", "1c", 0.5, 0, 0.4915], ["Pt", "1d", 0.5, 0.5, 0.8431]], "relaxed_in": "r²SCAN", "starting_structure": "a calculated one from the Alexandria database"}, "values": {"sites": {"Ni": {"Vzz_1e21_V_per_m2": 0.44, "asymmetry": 0.32, "isotope": "61Ni", "quadrupole_coupling_size_MHz": 1.71, "highest_NQR_line_MHz": 0.87}, "Pt1": {"Vzz_1e21_V_per_m2": -3.75, "asymmetry": 0.54, "Vzz_axis": "along b"}, "Pt2": {"Vzz_1e21_V_per_m2": -1.58, "asymmetry": 0.47, "Vzz_axis": "along b"}, "Pt3": {"Vzz_1e21_V_per_m2": 2.87, "asymmetry": 0.03, "Vzz_axis": "along a (towards a neighbouring Pt)"}}}, "ground_state": {"method": "r²SCAN", "program": "our DFT code", "energy_above_hull_meV_per_atom": 93, "magnetic_order": "ferromagnetic"}, "notes_on_the_results": {"notes": ["The gradient at Pt1, Pt2 and Pt3 is what is left of large parts that cancel.", "The gradient at Ni is less sure than the known error says. In our repeats of gradients over 0.3 × 10²¹ V/m² that passed our other checks, our DFT code's and VASP's sizes differed by over a quarter at 17 of 48 sites of Ni, against 4% of the sites of most other elements.", "At Ni, a coarser mesh of k-points may change the gradient by up to a quarter, or by 0.04 × 10²¹ V/m² where it is small.", "We haven't compared a gradient at Pt1, Pt2 and Pt3 with measurement, so the known error doesn't cover it.", "The remaining notes are on the crystal's structure and ground state.", "Another structure of this formula, one built by analogy with a form of CoPt₃, in space group R-3m, lies 90 meV per atom below the crystal."]}, "run_times": {"this_property": ["Our DFT code, r²SCAN single point with electric field gradients (4 atoms, 16,762 k-points, spin-polarised): 6.0 min on 16 vCPUs (Intel Xeon).", "Our DFT code, r²SCAN single point with electric field gradients on a coarser k-mesh as a check (4 atoms, 6,552 k-points, spin-polarised): 2.6 min on 16 vCPUs (Intel Xeon).", "Together these used 2.3 vCPU-hours."]}}